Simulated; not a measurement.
{"formula": "PtCu2Zn", "space_group": "P4/mmm", "property": "optical response and colour of a metal", "method": {"name": "r²SCAN", "program": "dft", "known_error": "In our tests on 21 metals, its reflectance near 633 nm missed the measured one by 4 percentage points in the median, but by 19 to 28 in copper, TiN and AuAl₂, and in an earlier test by 38 in VN."}, "notes": ["The spectrum is that of independent particles, without local fields or spin–orbit coupling. The free electrons' damping isn't calculated, but taken as 0.1 eV. The transitions between bands are smeared by 0.1 eV, and their lifetimes, which would smooth peaks and dips, are left out.", "A reflectance is a flat surface's at normal incidence, and the colour is that of its mirror reflection in daylight. They and ε are means over polarisations. The film is free-standing and has that mean ε, and the sunlight is AM1.5G. The sphere is far smaller than the wavelength, and a value for a range is a mean over photon energy.", "r²SCAN puts the filled d bands of Cu too high, so any transitions from them begin too low, in a true metal by some tenths of an eV.", "The lowest plasmon is taken as the first energy at which ε₁ rises through zero with an ε₂ under 2, or under 5 if that zero is sharp."], "structure": {"cell": {"a": 3.691, "c": 3.78}, "sites": [["Pt", "1a", 0, 0, 0], ["Cu", "2e", 0, 0.5, 0.5], ["Zn", "1c", 0.5, 0.5, 0]], "relaxed_in": "r²SCAN", "starting_structure": "a calculated one from the Open Quantum Materials Database"}, "values": {"unscreened_plasma_energy_of_free_electrons_eV": 6.47, "least_unscreened_plasma_energy_over_polarisations_eV": 4.89, "polarisation_of_plasmon_and_onset": "across c", "lowest_plasmon_eV": null, "interband_onset_eV": null, "reflectance_percent": {"450 nm": 56, "550 nm": 63, "633 nm": 69, "650 nm": 70}, "permittivity_at_633_nm": {"ε1": -13, "ε2": 20}, "interband_ε2": {"0.5 eV": 23, "0.75 eV": 23, "1 eV": 33, "1.25 eV": 29, "1.5 eV": 26, "2 eV": 18, "3 eV": 10, "5 eV": 6.3}, "plasmonic_quality_−ε1/ε2_at_633_nm": 0.66, "colour_CIELAB": {"L*": 84, "a*": 1, "b*": 7, "C*": 7}, "sunlight_absorbed_by_an_opaque_piece_percent": 32, "daylight_through_a_10_nm_film_percent": 25, "width_of_hyperbolic_range_eV": 0.0, "absorption_of_a_small_sphere_in_water_um2_per_um3": {"400 to 700 nm": 19, "700 to 1350 nm": 4.1}, "mean_interband_ε2_from_800_to_2500_nm": 27}, "ground_state": {"method": "r²SCAN", "program": "dft", "energy_above_hull_meV_per_atom": 0, "magnetic_order": "none"}, "notes_on_the_results": {"notes": ["The free electrons' plasma energy is 6.47 eV (7.1 across c and 4.9 along c). The plasmon is given for light polarised across c, where the crystal conducts best. That polarisation's ε₁ first rises through zero at 5.34 eV, but with an ε₂ of 6.0 that is too damped to count as a plasmon. That polarisation has no plasmon up to 24 eV.", "Up to 8 eV, the mean ε₂ of the transitions between bands has a local peak of 33 at 1.0 eV. For light polarised across c, the ε₂ of the transitions between bands is already over 1 at 0.3 eV, the lowest energy that is looked at, so no onset is given.", "At 633 nm, depending on the polarisation, it reflects 71% across c and 67% along c, a contrast of 4 points.", "The absorption of a small sphere of it in water has no strong, clear peak between 0.5 and 5 eV, but rises to 71 μm² per μm³ by 5 eV. The sphere's plasmon needs ε₁ near −3.5 and a small ε₂.", "From 5.86 eV to 6.76 eV, ε₁ is negative for one polarisation and positive for another, and that is the widest of several such stretches. But to count as hyperbolic it has to be larger in size than ε₂ in both, and no such range is 0.05 eV wide. Within that stretch it comes nearest at 6.40 eV, where ε is −1.5 + 4.9i across c and 0.96 + 4.9i along c."]}, "run_times": {"this_property": ["r²SCAN single point with independent-particle optics (4 atoms, 1,134 k-points, 23 empty bands, k·p interpolation between the k-points): 6.3 min on 4 vCPUs (AMD EPYC)."]}}